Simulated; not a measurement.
{"formula": "HfVIrAl", "space_group": "F-43m", "property": "magnetocrystalline anisotropy and orbital moments", "method": {"name": "r²SCAN with spin–orbit coupling, by second variation with a local stand-in for r²SCAN's exchange–correlation kernel in the spins' response", "program": "dft", "known_error": "Our tests hardly cover such a crystal, and so don't give its error."}, "notes": ["The crystal and its order are cubic, so to second order in the coupling no direction is favoured. The fourth-order constant that is left isn't calculated.", "Orbital moments are means over a site's atoms, within atomic spheres, in second variation, and positive where parallel to the atom's spin.", "The finest k-mesh has 216 points, with 48 empty bands and a smearing of 0.05 eV.", "The remaining notes are on the crystal's structure and ground state.", "In an intermetallic compound, boride, carbide or silicide of a transition metal, the gap in r²SCAN can be too wide as well as too narrow.", "r²SCAN can choose the wrong magnetic order, or give one to a crystal that really has none."], "caution": "Some of these results are doubtful; see the notes after them.", "values": {"anisotropy_constant_MJ_per_m3": null, "spin_magnetisation_T": 0.55, "orbital_moments_μB": {"spins along a": {"Hf": 0.012, "V": -0.008, "Ir": -0.007}}}, "structure": {"cell": {"a": 6.33}, "sites": [["Hf", "4a", 0, 0, 0], ["V", "4c", 0.25, 0.25, 0.25], ["Ir", "4d", 0.75, 0.75, 0.75], ["Al", "4b", 0.5, 0.5, 0.5]], "relaxed_in": "r²SCAN", "starting_structure": "a calculated one from the Alexandria database"}, "ground_state": {"method": "r²SCAN", "program": "dft", "energy_above_hull_meV_per_atom": 0, "magnetic_order": "ferromagnetic"}, "notes_on_the_results": {"notes": ["These values may be far off, even in sign, since it is an insulator whose V has three d electrons, but doesn't lie in an octahedron of anions.", "Spin–orbit coupling is added to the collinear state by second variation. In r²SCAN the spin moments within atomic spheres are Hf 0.10, V 2.42, Ir 0.04 μB. Without spin–orbit coupling, and on a rough k-mesh, the gap is about 0.8 eV."]}, "run_times": {"this_property": ["r²SCAN single point with force-theorem magnetic anisotropy (4 atoms, 6×6×6 k-mesh, spin-polarised): 24 s on 4 vCPUs (Intel Xeon)."]}}